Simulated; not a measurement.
{"formula": "Y2IrAu", "space_group": "Fm-3m", "property": "Bader charges", "method": {"name": "r²SCAN, with Bader's analysis of the density", "program": "our DFT code", "known_error": "In our tests on over 100 crystals, our DFT code's and VASP's mean charges of an element differed by 0.01 e in the median, and by about 0.3 e at most, in perchlorates, where our DFT code's match a calculation with all the electrons."}, "notes": ["A Bader charge is not an oxidation state: in a salt it's usually smaller, and in an alloy it also counts how the atoms share the space.", "Our own script averages the atoms' charges, and gives any maximum of the density on a bond between two like atoms of a non-metal or metalloid to those atoms.", "Electrons between the atoms, as in an electride, count as an atom's unless the density has a maximum there.", "The values leave out spin–orbit coupling."], "caution": "The crystal's structure or ground state is in some doubt; see the notes after the results.", "values": {"mean_charges_e": {"Y": 1.71, "Ir": -1.97, "Au": -1.45}, "mean_basin_volumes_Å3": {"Y": 14.6, "Ir": 29.6, "Au": 26.8}}, "structure": {"cell": {"a": 6.995}, "sites": [["Y", "8c", 0.25, 0.25, 0.25], ["Ir", "4a", 0, 0, 0], ["Au", "4b", 0.5, 0.5, 0.5]], "relaxed_in": "r²SCAN", "starting_structure": "a calculated one from the Materials Project"}, "ground_state": {"method": "r²SCAN", "program": "our DFT code", "energy_above_hull_meV_per_atom": 31, "magnetic_order": "none"}, "notes_on_the_results": {"notes": ["The remaining notes are on the crystal's structure and ground state.", "Another structure of this formula, one from Alexandria in space group P4/mmm, lies 19 meV per atom below the crystal."]}, "run_times": {"this_property": ["Our DFT code, r²SCAN single point with Bader charges (4 atoms, 14×14×14 k-mesh): 8 s on 4 vCPUs (AMD EPYC)."]}}